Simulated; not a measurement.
{"formula": "AuScSnS3", "space_group": "Cmcm", "property": "lattice thermal conductivity", "of": {"temperature_K": 300}, "method": {"name": "the phonons' Boltzmann equation with three-phonon, four-phonon and isotope scattering, and wave-like tunnelling between branches, on forces from r²SCAN", "program": "The DFT code, phono3py 4.13 and FourPhonon 1.3, with our own scripts for the force constants", "known_error": "In our test of r²SCAN near 300 K on 7 crystals with such strongly damped phonons, it was typically a factor of 1.4 from the measured value, and mostly too low."}, "notes": ["The crystal is taken as perfectly ordered, and any mixing of its elements on one kind of site, as in a solid solution, would usually lower the conductivity, and greatly if their masses differ widely.", "The conductivity is a mean over directions, for the perfect lattice as it is at 0 K, whether or not that survives to this temperature.", "The force constants were fitted to the forces in 118 randomly displaced supercells, with Born charges found by perturbation theory with r²SCAN.", "The strongest bonds set the cubic forces' share, which says little of a loosely held atom.", "The carriers' medians are weighted by the heat that each mode carries, and that of the free path needn't be the product of the other two. These medians follow whichever modes still carry the heat, so more scattering can raise them.", "The carriers' speed along a direction is only its part that way, and the figures that name no direction are of the mean.", "Branches are counted from the lowest at each wavevector.", "The phonons' mesh has 750 wavevectors, and a listed mode's share of the heat is that of all its equivalent wavevectors together. The modes nearest Γ also stand for the longer waves that the mesh misses, so their shares, and those of the lowest frequencies, depend on the mesh. The four-phonon rates are sampled at random, so the lifetime and share of a mode that is scattered mostly that way can be far off.", "Tunnelling between branches is in the conductivity, and is left out of the shares of the heat and of the medians.", "An element's sites are numbered in the order in which the structure lists them.", "Wavevectors q are in the reciprocal axes of the conventional cell. After ≡ comes the shortest equivalent one.", "The values leave out spin–orbit coupling."], "caution": "Some of these results are doubtful; see the notes after them.", "values": {"conductivity_W_per_m_K": 1.5, "conductivity_by_axis_W_per_m_K": {"a": 1.7, "b": 0.61, "c": 2.2}, "isotopically_pure_conductivity_W_per_m_K": 1.5, "conductivity_in_100_nm_grains_W_per_m_K": 1.2, "conductivity_by_axis_within_one_100_nm_grain_W_per_m_K": {"a": 1.4, "b": 0.4, "c": 1.8}, "frequency_below_which_heat_is_carried_in_100_nm_grains_cm-1": {"50%": 121, "90%": 221}, "percent_of_heat_by_the_lowest_three_branches_in_100_nm_grains": 24, "lattice_thermal_diffusivity_mm2_per_s": 0.88, "isochoric_heat_capacity_MJ_per_m3_K": 1.71, "heat_carriers": {"median_free_path_nm": 4.4, "median_speed_km_per_s": 2.0, "median_lifetime_ps": 1.9, "percent_of_heat_capacity_that_carries_half_the_heat": 2.8}, "heat_carriers_along_the_best_direction": {"median_speed_km_per_s": 2.0, "median_lifetime_ps": 1.1, "percent_of_heat_capacity_that_carries_half_the_heat": 1.4}, "heat_carriers_along_the_worst_direction": {"median_speed_km_per_s": 1.3, "median_lifetime_ps": 43, "percent_of_heat_capacity_that_carries_half_the_heat": 0.06}, "frequency_below_which_heat_is_carried_cm-1": {"50%": 67, "90%": 212}, "percent_of_heat_by_frequency_cm-1": {"0 to 50": 44, "50 to 100": 14, "100 to 150": 11, "150 to 200": 18, "200 to 250": 7, "250 to 300": 4, "over 300": 2}, "percent_of_heat_by_branch": {"1": 17, "2": 20, "3": 4, "4": 3, "5": 1, "6": 1, "7 to 36": 54}, "modes_that_carry_the_most_heat": [{"branch": 2, "at": "q = (0, 0, 1/5)", "equivalent_wavevectors": 2, "frequency_cm-1": 14, "speed_km_per_s": 2.0, "lifetime_ps": 260, "percent_of_heat": 7.4}, {"branch": 2, "at": "q = (0, 1/5, 1/5)", "equivalent_wavevectors": 4, "frequency_cm-1": 18, "speed_km_per_s": 2.1, "lifetime_ps": 59, "percent_of_heat": 2.6}, {"branch": 1, "at": "q = (0, 1/5, 0)", "equivalent_wavevectors": 2, "frequency_cm-1": 8, "speed_km_per_s": 1.7, "lifetime_ps": 190, "percent_of_heat": 2.4}, {"branch": 1, "at": "q = (1/15, 1/5, 0)", "equivalent_wavevectors": 4, "frequency_cm-1": 14, "speed_km_per_s": 1.8, "lifetime_ps": 75, "percent_of_heat": 2.4}, {"branch": 1, "at": "q = (1/15, 0, 0)", "equivalent_wavevectors": 2, "frequency_cm-1": 12, "speed_km_per_s": 1.9, "lifetime_ps": 97, "percent_of_heat": 2.1}, {"branch": 1, "at": "q = (0, 0, 1/5)", "equivalent_wavevectors": 2, "frequency_cm-1": 12, "speed_km_per_s": 1.8, "lifetime_ps": 84, "percent_of_heat": 2.0}, {"branch": 2, "at": "q = (1/15, 1/5, 0)", "equivalent_wavevectors": 4, "frequency_cm-1": 15, "speed_km_per_s": 1.8, "lifetime_ps": 62, "percent_of_heat": 1.9}, {"branch": 1, "at": "q = (1/15, 1/5, 1/5)", "equivalent_wavevectors": 8, "frequency_cm-1": 19, "speed_km_per_s": 1.7, "lifetime_ps": 33, "percent_of_heat": 1.8}], "heat_capacity_weighted_anharmonic_linewidth_percent_of_frequency": 6.2, "that_linewidth_without_four_phonon_scattering_percent": 4.1, "cubic_forces_at_classical_thermal_displacements_percent_of_harmonic": 23, "four_phonon_percent_of_heat_carrying_phonons_scattering": 20, "tunnelling_percent_of_conductivity": 12}, "structure": {"cell": {"a": 3.824, "b": 14.033, "c": 10.024}, "sites": [["Au", "4c", 0, 0.3418, 0.25], ["Sc", "4a", 0, 0, 0], ["Sn", "4c", 0, 0.6839, 0.25], ["S", "4c", 0, 0.0511, 0.25], ["S", "8f", 0, 0.3751, 0.0217]], "relaxed_in": "r²SCAN", "starting_structure": "a calculated one from the Open Quantum Materials Database"}, "ground_state": {"method": "r²SCAN", "program": "dft", "energy_above_hull_meV_per_atom": 39, "magnetic_order": "none"}, "notes_on_the_results": {"notes": ["The conductivity would be 33% higher without four-phonon scattering, and unchanged in the relaxation-time approximation.", "Our own correction for the longest sound waves, which phono3py's mesh samples poorly, gives 11% of the conductivity.", "The grains' walls are taken to scatter every phonon. The conductivity in grains includes 0.18 W/(m K) of tunnelling, which was calculated again with the walls' scattering added to the modes' widths. The values by axis within one grain include tunnelling.", "Tunnelling isn't calculated again for the mean values without four-phonon scattering and with one isotope of each element, but is held at 0.18 W/(m K).", "By the fitted force constants, the lowest optical mode at Γ is 23 cm⁻¹, with 51% of its kinetic energy on Sn, 23% on Sc and 17% on S (15% on S2); and the lowest mode of the waves that double the cell, at the zone-boundary point q = (1, 0, 0) ≡ (0, 1, 0), is 26 cm⁻¹, with 31% of its kinetic energy on Sc, 28% on Au, 22% on S (17% on S2) and 20% on Sn. Under 40 cm⁻¹ the fit can be off by tens of cm⁻¹, and can hide a weak instability. A mode can be low because its atoms are heavy, so these shares needn't show which atom is held most loosely.", "At 300 K its phonons are strongly damped. Heat then also shifts their frequencies, which is left out, and can change the value by a third or more.", "A separate calculation of its harmonic spectrum, by frozen waves, found no imaginary mode at its own wavevectors.", "The remaining notes are on the crystal's structure and ground state.", "At its size, the gap in r²SCAN is typically 20 to 40% too narrow, by our tests, and can be under half the real one."]}, "run_times": {"this_property": ["Drawing of randomly displaced supercells: 1 s on 4 vCPUs (AMD EPYC).", "r²SCAN single point, 104 runs: from 7 s (36 atoms, 10 k-points) to 57 s (60 atoms, 24 k-points) on 16 vCPUs, summing to 28 min.", "r²SCAN single point, 18 runs: from 23 s (36 atoms, 2×2×2 k-mesh) to 29 s (48 atoms, 5 k-points) on 4 vCPUs (Intel Xeon), summing to 7.7 min.", "r²SCAN DFPT permittivity and Born charges with their ground state (12 atoms, 96 k-points, 324-point k-mesh for the density and further k-points of its own for the field's response): 76 s on 16 vCPUs (Intel Xeon).", "phono3py and FourPhonon, phonon Boltzmann transport with three-phonon scattering and randomly sampled four-phonon processes, after a fit of force constants to given forces (12 atoms, 750 three-phonon q-points): 3.5 min on 16 vCPUs (AMD EPYC).", "Together these used 9.3 vCPU-hours."]}}